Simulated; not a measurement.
{"formula": "AgRhS2", "space_group": "P2_1/m", "property": "Seebeck coefficient against doping and temperature", "of": {"carriers": "electrons"}, "method": {"name": "Boltzmann equation at a constant relaxation time, on r²SCAN's bands with spin–orbit coupling", "program": "The DFT code and BoltzTraP2 26.3.1", "known_error": "In our tests on 18 doped crystals with gaps under 1 eV in r²SCAN, it missed 76 measured coefficients by 24 μV/K in the median, and nine in ten by under 100."}, "notes": ["BoltzTraP2 interpolated the bands from 605 k-points that symmetry leaves distinct, and misses further points near the edges by about 2 meV.", "Each mass is that of one parabolic band with as many electrons and the same conductivity or Seebeck coefficient. Those are of the electrons alone, and count the undoped crystal's own among them.", "The values without an axis are for grains of all orientations side by side. In so low a symmetry the axes are the conductivity's principal ones, which are found anew at each doping and temperature.", "While one sign of carrier conducts, the coefficient depends on how the relaxation time changes with energy, and not on its length. The second set of values has scattering in proportion to the density of states, which in doped crystals missed measurements by more, nearly always falling short, and sometimes had the wrong sign.", "The highest power factor is sought among the dopings of 10¹⁷ to 10²¹ per cm³ that give the coefficient the carriers' own sign, and leave the Fermi level within 0.5 eV of the gap.", "Doping only moves the Fermi level in the static crystal's bands, which is crude at 10²¹ per cm³. Phonon drag and polarons are left out, and whether the crystal can be so doped or so heated isn't calculated.", "The remaining notes are on the crystal's structure and ground state.", "r²SCAN puts Cu's and Ag's filled d levels too high, so such a compound's gap is typically 0.6 to 1.1 eV too narrow, and can close."], "caution": "Some of these results are doubtful; see the notes after them.", "values": {"net_doping_per_cm3": [1e+18, 1e+19, 1e+20, 1e+21], "seebeck_coefficient_microvolt_per_K": {"300 K": [-503, -308, -133, -34], "600 K": [-596, -400, -210, -70], "900 K": [-449, -446, -263, -106]}, "seebeck_coefficient_with_scattering_by_density_of_states_microvolt_per_K": {"300 K": [-443, -251, -91, -14], "600 K": [-538, -342, -157, -26], "900 K": [-504, -390, -202, -45]}, "seebeck_coefficient_by_axis_microvolt_per_K": {"best conducting": {"300 K": [-503, -308, -132, -33], "600 K": [-595, -399, -210, -68], "900 K": [-446, -444, -260, -100]}, "second": {"300 K": [-501, -306, -133, -38], "600 K": [-598, -402, -213, -76], "900 K": [-448, -451, -268, -111]}, "third": {"300 K": [-506, -311, -134, -29], "600 K": [-595, -398, -208, -67], "900 K": [-452, -444, -260, -107]}}, "conductivity_over_relaxation_time_1e18_per_ohm_m_s": {"300 K": [0.086, 0.85, 8.3, 63], "600 K": [0.08, 0.79, 7.7, 61], "900 K": [0.18, 0.75, 7.1, 58]}, "conductivity_over_relaxation_time_by_axis_1e18_per_ohm_m_s": {"best conducting": {"300 K": [0.099, 0.98, 9.5, 72], "600 K": [0.091, 0.91, 8.8, 69], "900 K": [0.21, 0.85, 8.0, 65]}, "second": {"300 K": [0.083, 0.83, 7.9, 65], "600 K": [0.077, 0.77, 7.5, 63], "900 K": [0.18, 0.74, 7.0, 60]}, "third": {"300 K": [0.075, 0.75, 7.4, 52], "600 K": [0.071, 0.7, 6.8, 51], "900 K": [0.16, 0.65, 6.2, 49]}}, "undoped_seebeck_coefficient_microvolt_per_K": {"600 K": -537, "900 K": -387}, "undoped_seebeck_coefficient_with_scattering_by_density_of_states_microvolt_per_K": {"600 K": -755, "900 K": -516}, "undoped_seebeck_coefficient_by_axis_microvolt_per_K": {"best conducting": {"600 K": -516, "900 K": -385}, "second": {"600 K": -542, "900 K": -384}, "third": {"600 K": -560, "900 K": -394}}, "undoped_conductivity_over_relaxation_time_1e18_per_ohm_m_s": {"600 K": 0.0049, "900 K": 0.15}, "undoped_conductivity_over_relaxation_time_by_axis_1e18_per_ohm_m_s": {"best conducting": {"600 K": 0.0057, "900 K": 0.17}, "second": {"600 K": 0.0047, "900 K": 0.15}, "third": {"600 K": 0.0043, "900 K": 0.13}}, "undoped_carriers_of_each_sign_per_cm3": {"600 K": 5.1e+16, "900 K": 1.7e+18}, "fermi_level_above_the_conduction_band_bottom_eV": {"300 K": [-0.08, -0.02, 0.06, 0.29], "600 K": [-0.23, -0.11, 0.03, 0.27], "900 K": [-0.33, -0.21, -0.02, 0.25]}, "conductivity_mass_in_electron_masses": {"300 K": [0.33, 0.33, 0.34, 0.45], "600 K": [0.35, 0.36, 0.37, 0.46], "900 K": [0.39, 0.39, 0.4, 0.49]}, "seebeck_mass_in_electron_masses": {"300 K": [1.1, 1.1, 1.1, 1.1], "600 K": [1.1, 1.1, 1.1, 1.2], "900 K": [1.2, 1.2, 1.2, 1.3]}, "highest_power_factor_over_relaxation_time_1e10_W_per_m_K2_s": {"300 K": 15, "600 K": 38, "900 K": 67}, "doping_at_that_power_factor_per_cm3": {"300 K": 1e+20, "600 K": 3e+20, "900 K": 5e+20}, "seebeck_coefficient_at_that_power_factor_microvolt_per_K": {"300 K": -135, "600 K": -144, "900 K": -139}, "gap_of_these_bands_eV": 0.89}, "structure": {"cell": {"a": 6.127, "b": 3.534, "c": 7.43, "beta": 105.97}, "sites": [["Ag", "2e", 0.2211, 0.25, 0.001], ["Rh", "2e", 0.7501, 0.25, 0.4971], ["S", "2e", 0.1362, 0.25, 0.6691], ["S", "2e", 0.3576, 0.25, 0.333]], "relaxed_in": "r²SCAN", "starting_structure": "a calculated one from the Open Quantum Materials Database"}, "ground_state": {"method": "r²SCAN", "program": "dft", "energy_above_hull_meV_per_atom": 0, "magnetic_order": "none"}, "notes_on_the_results": {"notes": ["The undoped crystal's own electrons and holes change the coefficient by 10 μV/K or more up to 10¹⁸ per cm³ at 900 K, and the second set's often at heavier doping and lower temperature too. Those values hang on the gap, and on giving electrons and holes the same relaxation time. r²SCAN usually makes a gap too narrow. HSE06 gives these bands a gap of 1.62 eV.", "The bands have a gap of 0.89 eV, against a gap of 0.90 eV without spin–orbit coupling.", "Within 0.3 eV of their bottom, the conduction bands have minima at a point near k = (0.3, 0.31, −0.4) (4 valleys) and at a point near k = (0.4, 0, −0.1) (2 valleys, 0.01 eV higher). Here k is in the reciprocal axes of the conventional cell. Valleys with a barrier of under 15 meV between them count as one.", "The undoped values hang on the gap, and the coefficient above all on the assumption that electrons and holes have the same relaxation time. At 600 K they hold only for a perfect crystal, since a real one's defects can outnumber so few carriers. At 300 K the gap is too wide for the sums to give them."]}, "run_times": {"this_property": ["r²SCAN+SOC single point with band energies, 3 runs (8 atoms, 60 k-points): from 20 s (bands at 74 k-points) to 59 s (bands at 302 k-points) on 16 vCPUs (Intel Xeon), summing to 2.1 min.", "BoltzTraP2, band interpolation and Boltzmann transport (8 atoms, 8 bands, 605 irreducible k-points): 10 s on 4 vCPUs (AMD EPYC).", "BoltzTraP2, band interpolation and search for valleys (8 atoms, 8 bands, 605 irreducible k-points): 5 s on 4 vCPUs (AMD EPYC).", "Together these used 35 vCPU-minutes."]}}